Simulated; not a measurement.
{"formula": "SmRhSi3", "space_group": "I4mm", "property": "plasma frequency and Fermi velocity", "method": {"name": "r²SCAN", "program": "Our DFT code and BoltzTraP2 26.3.1", "known_error": "In our tests on 28 metals, its plasma frequencies missed the measured ones by 13% in the median and were mostly too high, most of all in the magnets Fe and FeSn, at 1.7 and 2.6 times the measured."}, "notes": ["BoltzTraP2 interpolated the bands from 264 irreducible k-points. The sums over the Fermi surface are at 300 K, without spin–orbit coupling. The plasma frequency is Drude's, unscreened. All electrons are taken to have one mean free path λ, which isn't calculated. Correlations that make electrons heavier are left out.", "The remaining notes are on the crystal's structure and ground state.", "Sm is calculated as trivalent, with its 4f electrons held in the core, so their moment and levels are left out. Its PAW file is pslibrary's, regenerated with an added f projector that was set by agreement with VASP."], "structure": {"cell": {"a": 4.197, "c": 9.775}, "sites": [["Sm", "2a", 0, 0, 0], ["Rh", "2a", 0, 0, 0.3454], ["Si", "2a", 0, 0, 0.5849], ["Si", "4b", 0, 0.5, 0.2357]], "relaxed_in": "r²SCAN", "starting_structure": "a calculated one from the Materials Project"}, "values": {"plasma_frequency_eV": 4.3, "rms_fermi_velocity_1e5_m_per_s": 6.21, "resistivity_times_mean_free_path_1e-16_ohm_m2": 17.8, "lowest_plasma_frequency_eV": 3.88, "highest_plasma_frequency_eV": 4.49, "resistivity_times_mean_free_path_along_best_axis_1e-16_ohm_m2": 16.9, "resistivity_times_mean_free_path_along_worst_axis_1e-16_ohm_m2": 19.9}, "ground_state": {"method": "r²SCAN", "program": "our DFT code", "energy_above_hull_meV_per_atom": 0, "magnetic_order_without_4f_moments": "none"}, "notes_on_the_results": {"notes": ["The plasma frequency is 4.49 eV in the ab plane and 3.88 along c, with a root mean square of 4.30.", "The resistivity times λ is 16.9 × 10⁻¹⁶ Ω m² in the ab plane and 19.9 along c, with a harmonic mean of 17.8."]}, "run_times": {"this_property": ["Our DFT code, r²SCAN single point with band energies, 3 runs (5 atoms, 512 k-points): from 12 s (bands at 89 k-points) to 19 s (bands at 320 k-points) on 4 vCPUs (AMD EPYC), summing to 46 s.", "BoltzTraP2, band interpolation and Boltzmann transport, 2 runs (5 atoms, 3 bands): 9 s (264 irreducible k-points) and 10 s (89 irreducible k-points) on 4 vCPUs (Intel Xeon).", "Together these used 4.3 vCPU-minutes."]}}